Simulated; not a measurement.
{"formula": "BaP4Te2", "space_group": "Pnma", "property": "dielectric response", "method": {"name": "r²SCAN perturbation theory for the field, and r²SCAN+rVV10 finite displacements for the vibrations, at 0 K", "program": "dft", "known_error": "In our tests against measurements, in r²SCAN, electronic permittivities of main-group and closed-shell compounds were typically 4% too high (65 crystals), and static ones under 20 were 4% off (85, mostly measured at room temperature)."}, "notes": ["In our tests on crystals that have gaps under 1.5 eV and no Pb or Bi, the electronic permittivity was up to 40% off.", "The indices and the reflectance, at normal incidence, hold well below the gap and above the vibrations, and the polarisability is by Clausius and Mossotti's relation. A single permittivity is a mean over directions, and the single index and the reflectance follow from the mean electronic permittivity. The principal indices are listed lowest first, and the birefringence is their spread.", "Tensors have x along a and y in the plane of a and b, and a Born tensor is that of the atom at its site's listed position, with a row for each direction of the field. An element's sites are numbered in the structure's order.", "The listed frequencies are harmonic, at Γ and transverse, with each degenerate set given once. Stability away from Γ wasn't calculated.", "The values leave out spin–orbit coupling.", "The remaining notes are on the crystal's structure and ground state.", "The gap in r²SCAN+rVV10 is typically 20 to 30% too narrow, by our tests."], "caution": "Some of these results are doubtful; see the notes after them.", "values": {"static_permittivity": 14.7, "electronic_permittivity": 9.86, "ionic_permittivity": 4.86, "refractive_index": 3.14, "principal_refractive_indices": [2.894, 3.069, 3.434], "birefringence": 0.54, "reflectance_below_the_gap": 0.267, "electronic_polarisability_Å3_per_formula_unit": 34.1, "static_permittivity_tensor": [[19.4, 0, 0], [0, 12.6, 0], [0, 0, 12.2]], "electronic_permittivity_tensor": [[11.8, 0, 0], [0, 9.42, 0], [0, 0, 8.37]], "born_charges_e": [{"site": "Ba", "mean": 2.96, "tensor": [[3.19, 0, -0.17], [0, 2.75, 0], [-0.06, 0, 2.92]]}, {"site": "P1", "mean": -0.55, "tensor": [[-2.04, 0, -0.08], [0, 0.45, 0], [0.58, 0, -0.06]]}, {"site": "P2", "mean": 0.31, "tensor": [[-0.45, 0, -0.31], [0, 0.31, 0], [0.32, 0, 1.08]]}, {"site": "P3", "mean": -0.22, "tensor": [[0.15, 0.18, 0.45], [0.22, -0.16, -0.02], [0.2, 0.09, -0.66]]}, {"site": "Te1", "mean": -0.54, "tensor": [[1.51, 0, -1.01], [0, -1.8, 0], [-1.14, 0, -1.32]]}, {"site": "Te2", "mean": -1.73, "tensor": [[-2.51, 0, 1.23], [0, -1.4, 0], [0.51, 0, -1.3]]}], "infrared_active_frequencies_cm-1": [26, 50, 62, 63, 64, 68, 75, 76, 76, 83, 86, 90, 108, 127, 128, 151, 153, 172, 200, 220, 221, 271, 271, 315, 315, 427, 427, 428, 436, 483, 485], "permittivity_that_each_adds": [0.22, 0.12, 0.48, 0.22, 0.0, 0.11, 1.62, 0.0, 0.05, 0.01, 0.58, 0.51, 0.5, 0.01, 0.12, 0.01, 0.04, 0.02, 0.0, 0.04, 0.01, 0.02, 0.11, 0.01, 0.03, 0.01, 0.0, 0.0, 0.0, 0.01, 0.01], "other_optical_frequencies_cm-1": [39, 40, 46, 52, 54, 55, 64, 66, 70, 70, 74, 75, 78, 80, 81, 87, 90, 100, 106, 106, 107, 107, 135, 136, 173, 175, 178, 200, 242, 243, 252, 255, 297, 298, 309, 310, 415, 415, 427, 430, 430, 433, 434, 436, 449, 450, 459, 459, 491, 497], "highest_polar_longitudinal_frequency_cm-1": 486}, "structure": {"cell": {"a": 16.564, "b": 6.498, "c": 7.095}, "sites": [["Ba", "4c", 0.1621, 0.25, 0.1003], ["P", "4c", 0.0967, 0.25, 0.6659], ["P", "4c", 0.3785, 0.25, 0.1206], ["P", "8d", 0.0651, 0.0063, 0.4619], ["Te", "4c", 0.2473, 0.25, 0.5952], ["Te", "4c", 0.4373, 0.25, 0.4404]], "relaxed_in": "r²SCAN+rVV10", "starting_structure": "a measured one from the Crystallography Open Database"}, "ground_state": {"method": "r²SCAN+rVV10", "program": "dft", "energy_above_hull_meV_per_atom": 0, "magnetic_order": "none"}, "notes_on_the_results": {"notes": ["The least direct gap is only 1.45 eV in r²SCAN+rVV10, whose gaps are usually too narrow, so the electronic permittivity and the figures that grow with it may be too large. In our tests r²SCAN's ε∞ was 7% above measurement in GaAs, but 29% in Cu₂O, whose band edge has d states.", "Of the 4.86 that the ions add to the mean permittivity, 1.62 comes from the vibration at 75 cm⁻¹ (kinetic energy 65% Ba and 31% Te), 0.58 from that at 86 cm⁻¹ (48% Ba, 41% Te and 11% P) and 0.51 from that at 90 cm⁻¹ (72% Te and 24% Ba). The lowest vibration that adds 0.1 or more is at 26 cm⁻¹ (37% Te, 32% Ba and 31% P), and adds 0.22. The polar vibrations' mean frequency, weighted by what each adds and taken over inverse squares, is 68 cm⁻¹.", "The lowest optical vibration's kinetic energy is 37% Te, 32% Ba and 31% P, and the highest one's 100% P.", "The structure's symmetry forbids piezoelectricity."]}, "run_times": {"this_property": ["r²SCAN+rVV10 finite-difference Γ-point phonons with their ground state (28 atoms, 32 k-points): 6.2 min on 16 vCPUs (AMD EPYC).", "r²SCAN DFPT permittivity and Born charges with their ground state (28 atoms, 32 k-points, further k-points of its own for the field's response): 3.5 min on 16 vCPUs (AMD EPYC).", "Together these used 2.6 vCPU-hours."]}}